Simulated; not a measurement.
{"title": "F₂ breaking its F–F bond, on bare GaP(110)", "sort": "an etchant's dissociation", "process": "chemical etching, by neutral molecules or atoms in a vacuum, with no ions, light or solvent", "equation": "the surface + F₂(g) → F (on 1 Ga and 1 P) + F (on 1 Ga), with the surface's Ga49–P55 parted", "notation": "A star marks an atom that is bound to the rest of the solid, a dot a dangling bond, and (g) one molecule or atom in the gas.", "surface": "bare GaP(110).", "molecules": ["F₂, fluorine"], "series": [{"series": "A molecule breaks one of its bonds on a bare surface (the surface: bare GaP(110))", "what_changes": "the etchant", "here": "F₂"}, {"series": "A molecule breaks one of its bonds on a bare surface (the etchant: F₂)", "what_changes": "the surface and its site", "here": "bare GaP(110)"}], "method": {"slab": "The slab was cut from the bulk crystal, with 5 atomic layers and a bare, relaxed back. The lowest 2 are held. For this record DFT relaxed all but the 24 held atoms of the slab's 60 (Ga₃₀P₃₀), in a periodic cell of 11.53 by 10.87 Å at 90° (1.25 nm²) that is 25 Å high.", "dft": "Plane-wave PAW DFT, with a cutoff of 570 eV (around which the plane waves fade out), a 2×2 mesh of k-points shifted from Γ by 0.5 and 0.5 of a step, Gaussian smearing of 0.01 eV and a dipole correction. Each gas is one molecule in a box, at the same cutoff. Structures were converged on r²SCAN+rVV10's own forces, to 0.03 eV/Å unless a doubt says otherwise, by our optimiser, in which a learned potential only chooses the next point. Each energy is then a single point with a search for lower electronic states, magnetic ones included. The values in HSE06-D3(BJ), rev-vdW-DF2, RPBE and ωB97M-V are such single points on r²SCAN+rVV10's structures, and not those methods' own minima or saddles. RPBE has no dispersion term, so can put a state that dispersion binds, as it does a large adsorbed molecule, far too high.", "search": "Paths were searched with the potential PET-MAD (PET-MAD-S 1.6, learned from r²SCAN without spin), with D3(BJ) added. From 4 choices of reacting atoms it relaxed 80 poses with the bonds half made, tried to climb from 16 of them to saddles, and drove the bonds from 10 other starts, and found 10 paths, repeats included. The choices were of these sorts: with only F drawn to Ga; with F drawn to Ga and F to P; with F drawn to Ga and F to Ga. One of the lowest paths was then tried in DFT. A lower path, or another reaction altogether, may exist. Any barrier between the gas and the path's start wasn't searched for in DFT. Beside those counts, a second search from 36 new starts, with another learned potential, offered DFT no further path. The lowest product was sought from poses of the whole gas, and then by 429 relaxations in another learned potential, with the fragments set down at random sites or as in like cases' products. DFT relaxed 2 of the forms that those searches gave. The times that are listed leave out those searches' runs on the potentials.", "zero_point_terms": "They are harmonic, from the vibrations of 10 atoms at and around the reacting bonds, with all the others held."}, "known_errors": ["This sort of step hasn't been checked against measurements. Where 17 saddles from the same search were set against experiments, mostly for small molecules on silicon and metals, r²SCAN+rVV10's energy from the gas was off by 0.38 eV on average (70% of their mean size), and too low in 16.", "In a random 44 steps with a whole barrier, a harder search from another seed moved that by a mean 0.04 eV (3%), and lowered no highest saddle by over 0.05 eV, but in two it found only a barrier 0.3 or 0.5 eV (5 or 48%) higher. Of eight with a partial or stray path, it lowered one by 1.05 eV (75% of those barriers' mean). Of 11 with no barrier, it gave a saddle in one. ", "Energies are electronic ones, extrapolated to no smearing, with no zero-point, thermal or entropy terms and no spin–orbit coupling. They hold for this slab and coverage, and the slab's size wasn't varied for this case."], "reacting_bonds": {"mechanism_searched": "One F–F bond parts. The halves were drawn towards open atoms of the surface, but are free to end anywhere, or to part further.", "site_and_mechanism": "with F drawn to Ga and F to P", "bonds_to_break": ["F61–F62"], "pairs_that_the_search_drew_together": ["Ga49–F61", "P56–F62"]}, "outcome": "No barrier was found along this path. DFT followed it downhill to the reacted state. It starts 0.10 eV below the reactants apart, with the gas's nearest atom 3.7 Å from one of the surface's. The lowest product found is F (on 1 Ga) + F (on 1 P).", "values": [{"quantity": "barrier from the path's start to its end", "definition": "No saddle was found, in r²SCAN+rVV10. The other methods didn't test that.", "eV": {"r²SCAN+rVV10": 0.0}}, {"quantity": "reaction energy", "definition": "The energy of the path's end less that of the reactants apart. It's negative where the step releases energy. The product is the minimum in which this path ends, and may not be the lowest.", "eV": {"r²SCAN+rVV10": -5.74, "HSE06-D3(BJ)": -5.54, "rev-vdW-DF2": -5.42, "RPBE": -4.85, "ωB97M-V": -5.84}, "agreement": "The slab's 4 methods with dispersion agree on the sign, and span 0.42 eV, or 7% of r²SCAN+rVV10's value. RPBE, without dispersion, has the same sign as r²SCAN+rVV10.", "zero_point_term_to_add_eV": {"r²SCAN+rVV10": 0.04}}, {"quantity": "reaction energy to the lowest product found", "definition": "The energy of the same bond's splitting, to the lowest product of a separate search over sites and conformers, which a learned potential proposed and DFT relaxed. No path to that product was calculated. This case's series take this value. In it F61 is bonded to Ga49; F62 is bonded to P55.", "eV": {"r²SCAN+rVV10": -6.63, "HSE06-D3(BJ)": -6.51, "rev-vdW-DF2": -6.31, "RPBE": -5.86, "ωB97M-V": -6.63}, "agreement": "The slab's 4 methods with dispersion agree on the sign, and span 0.32 eV, or 5% of r²SCAN+rVV10's value. RPBE, without dispersion, has the same sign as r²SCAN+rVV10."}], "states": {"about": "All of these are r²SCAN+rVV10's, unless a key names another method. An atom's number is its place in the cell, and a bonded neighbour is any atom within about 1.3 times the sum of the covalent radii, which at a saddle can be a mere contact. Energies count from the surface before the step, with any arriving gas far away. A slab's gap and edges are those of the whole thin slab at its k-points, surface states and underside included, so they aren't the material's own. Those points omit Γ, so they can overstate even the slab's gap, and serve only to compare states. Where a molecule has no bound empty level, its LUMO is a state of its box. The dipole is the whole cell's, and is positive where its positive end is on top.", "in_order": [{"state": "the surface before the step", "is": "a minimum", "bonded_neighbours_Å": {"Ga49": "P59 2.31, P55 2.31, P43 2.32", "P56": "Ga52 2.31, Ga50 2.31, Ga39 2.37"}, "bader_charges_e": {"Ga49": 0.84, "P56": -0.8}, "gap_eV": {"r²SCAN+rVV10": 1.84, "HSE06-D3(BJ)": 2.26}, "band_edges_from_the_vacuum_eV": {"r²SCAN+rVV10": {"highest_filled": -5.87, "lowest_empty": -4.03}, "HSE06-D3(BJ)": {"highest_filled": -6.09, "lowest_empty": -3.83}}, "dipole_e_Å": 0.0}, {"state": "the arriving gas", "is": "a molecule of F₂", "lengths_Å": {"F61–F62": 1.4}, "bonded_neighbours_Å": {"F61": "F62 1.40", "F62": "F61 1.40"}, "bader_charges_e": {"F61": 0.0, "F62": 0.0}, "homo_lumo_gap_eV": {"r²SCAN+rVV10": 4.73, "HSE06-D3(BJ)": 7.19}}, {"state": "the path's start", "is": "no minimum, but the point from which DFT's free relaxation began, as the potential's search placed it", "energy_eV": -0.1, "lengths_Å": {"F61–F62": 1.4, "Ga49–F61": 3.68, "P56–F62": 3.76}}, {"state": "the path's end", "is": "a minimum", "energy_eV": -5.74, "lengths_Å": {"F61–F62": 2.69, "Ga49–F61": 2.04, "P56–F62": 3.8}, "bonded_neighbours_Å": {"Ga49": "F62 1.76, F61 2.04, P59 2.27, P43 2.32", "P56": "Ga52 2.31, Ga50 2.32, Ga39 2.36", "F61": "P55 1.71, Ga49 2.04", "F62": "Ga49 1.76"}, "bader_charges_e": {"Ga49": 1.35, "P56": -0.75, "F61": -0.82, "F62": -0.74, "sum over the atoms from the gas": -1.56}, "gap_eV": {"r²SCAN+rVV10": 1.82, "HSE06-D3(BJ)": 2.26}, "dipole_e_Å": -0.23, "other_bonds_since_the_reactants": "Ga49–F62 and P55–F61 formed, and Ga49–P55 parted"}]}, "structures": {"about": "Positions in Å of the reacting groups and the atoms that hold them, with the vacuum along +z. The minima and saddles are r²SCAN+rVV10's. The slab is periodic in its plane, so two bonded atoms may be printed a cell apart.", "the path's start": "Ga39 5.77 -2.75 12.04; P43 3.85 -1.38 11.97; Ga49 3.84 0.36 13.50; Ga50 3.85 -5.06 13.49; Ga52 7.69 -5.07 13.49; P55 5.77 1.50 14.11; P56 5.77 -3.93 14.09; P59 1.92 1.50 14.10; F61 4.99 -1.28 16.59; F62 4.68 -2.42 17.36", "the path's end": "Ga39 5.75 -2.74 12.09; P43 3.83 -1.38 11.95; Ga49 3.26 -0.21 13.86; Ga50 3.84 -5.07 13.50; Ga52 7.69 -5.07 13.49; P55 6.17 1.80 14.16; P56 5.76 -3.95 14.12; P59 1.90 1.59 14.11; F61 5.04 0.56 14.50; F62 3.26 -1.32 15.23"}, "run_times": ["search for the step's paths with the learned potential PET-MAD and D3(BJ) (62 atoms): 312 s on 16 vCPUs (Intel Xeon).", "starts for a second search with the learned potential PET-MAD and D3(BJ) (62 atoms): 173 s on 8 vCPUs (AMD EPYC).", "searches for saddles and their ends with a learned potential, and not DFT (62 atoms): 30 s on one shared H100.", "r²SCAN+rVV10 relaxation, with the learned potential PET-MAD choosing the steps, 4 runs (60 to 62 atoms): 58 to 268 s each on 16 vCPUs (AMD EPYC 9755, Intel Xeon, Intel Xeon 6975P-C).", "r²SCAN+rVV10 single point, with a search for lower electronic states, 6 runs (60 to 62 atoms): 89 to 312 s each on 16 vCPUs (AMD EPYC, AMD EPYC 9755, Intel Xeon 6975P-C).", "r²SCAN+rVV10 relaxation of a molecule in the DFT code, with the learned potential PET-MAD choosing the steps (2 atoms): 16 s on 8 vCPUs (AMD EPYC).", "r²SCAN+rVV10 single point of a molecule in the DFT code, with a search for lower electronic states (2 atoms): 18 s on 8 vCPUs (AMD EPYC).", "r²SCAN+rVV10 search for saddles and their ends in the DFT code, with the learned potential PET-MAD choosing the steps (62 atoms): 426 s on 16 vCPUs (Intel Xeon).", "rev-vdW-DF2 single point, with a search for lower electronic states, 3 runs (60 to 62 atoms): 56 to 176 s each on 16 vCPUs (AMD EPYC, Intel Xeon, Intel Xeon Platinum 8259CL).", "RPBE single point, with a search for lower electronic states, 3 runs (60 to 62 atoms): 47 to 69 s each on 16 vCPUs (AMD EPYC, Intel Xeon, Intel Xeon 6975P-C).", "HSE06-D3(BJ) single point, with a search for lower electronic states, 3 runs (60 to 62 atoms): 18 to 19 s each on one H100.", "ωB97M-V single point, with a search for lower electronic states, 3 runs (60 to 62 atoms): 47 to 50 s each on one H100.", "rev-vdW-DF2 single point of a molecule in the DFT code, with a search for lower electronic states (2 atoms): 8 s on 8 vCPUs (AMD EPYC).", "RPBE single point of a molecule in the DFT code, with a search for lower electronic states (2 atoms): 5 s on 8 vCPUs (AMD EPYC).", "HSE06-D3(BJ) single point of a molecule in the DFT code, with a search for lower electronic states (2 atoms): 14 s on 8 vCPUs (AMD EPYC).", "ωB97M-V single point of a molecule in the DFT code, with a search for lower electronic states (2 atoms): 33 s on 8 vCPUs (AMD EPYC).", "r²SCAN+rVV10 force constants by finite differences in the DFT code, 2 runs (60 to 62 atoms): 416 to 1,450 s each on 16 vCPUs (AMD EPYC, Intel Xeon).", "r²SCAN+rVV10 force constants by finite differences in the DFT code (2 atoms): 20 s on 8 vCPUs (AMD EPYC)."]}